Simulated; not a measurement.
{"formula": "RbNpI2Br6", "space_group": "P-1", "property": "effective masses", "method": {"name": "r²SCAN+rVV10 without spin–orbit coupling or phonons, as the bare bands' conductivity masses, averaged over each edge's carriers at 300 K", "program": "The DFT code and BoltzTraP2 26.3.1"}, "notes": ["A carrier's mass is the harmonic mean over directions.", "The distance to the next band is the least at one k-point, among the states within 0.1 eV of the edge.", "The moments are held in their order, which a real crystal may have lost at 300 K. Another order, even of nearly the same energy, can halve or double a heavy mass.", "In reality an actinide's 5f bands are much changed by spin–orbit coupling and by correlation, which are left out, so the figures for any edge that is made of them are only a rough guide.", "The remaining notes are on the crystal's structure and ground state.", "A partly filled 5f shell has several states in r²SCAN, and a calculation can end in one that is up to 0.1 eV per atom above the lowest, with another gap and another ranking of the magnetic orders.", "The ground state's moments on neptunium are the spins alone, without the orbital moments that spin–orbit coupling brings. The real moments on neptunium, and their order, may be quite different, or they may vanish.", "r²SCAN puts the filled 5f levels of neptunium too high and the empty ones too low, so the real gap may be much wider than r²SCAN's, as it was by 1.5 to 2 eV in our tests of three dioxides.", "With spin–orbit coupling a gap in r²SCAN+rVV10 is usually too narrow, so it needn't be nearer the real one than the gap without.", "r²SCAN+rVV10 can choose the wrong magnetic order, or give one to a crystal that really has none."], "caution": "Some of these results are doubtful; see the notes after them.", "structure": {"cell": {"a": 6.821, "b": 7.465, "c": 8.751, "alpha": 68.83, "beta": 80.78, "gamma": 63.89}, "sites": [["Rb", "1a", 0, 0, 0], ["Np", "1f", 0.5, 0, 0.5], ["I", "2i", 0.1608, 0.5277, 0.8906], ["Br", "2i", 0.0765, 0.1639, 0.573], ["Br", "2i", 0.416, 0.9701, 0.2232], ["Br", "2i", 0.4455, 0.4038, 0.3351]], "relaxed_in": "r²SCAN+rVV10", "starting_structure": "a calculated one from the Alexandria database"}, "values": {"electron_mass_mₑ": 9.2, "electron_masses_by_direction_mₑ": {"at 10° from c": 4.3, "at 15° from b": 14, "at 11° from the normal to the bc plane": 43}, "electron_density_of_states_mass_mₑ": 5.8, "effective_density_of_conduction_states_at_300_K_per_cm3": 3.5e+20, "distance_to_the_next_conduction_band_of_its_spin_eV": 0.06, "hole_mass_mₑ": 11, "hole_masses_by_direction_mₑ": {"at 17° from [1−11]": 7.6, "at 14° from a": 9.6, "at 25° from [011]": 36}, "hole_density_of_states_mass_mₑ": 10, "effective_density_of_valence_states_at_300_K_per_cm3": 8e+20, "distance_to_the_next_valence_band_of_its_spin_eV": 0.0}, "ground_state": {"method": "r²SCAN+rVV10", "program": "dft", "energy_above_hull_meV_per_atom": 77, "magnetic_order": "antiferromagnetic", "kind_of_order_is_decided_in_this_method": false}, "notes_on_the_results": {"notes": ["HSE06 puts a band edge in another valley, so the masses may differ from these.", "The gap of these bands, 0.56 eV, is well under HSE06's, 1.15, so their edges may be other states than the real ones, or have other shapes.", "The magnetic cell is twice as large as the crystal's primitive cell. That folds the bands, so the next band can be the same one, brought from another wavevector.", "The remaining notes are on the crystal's structure and ground state.", "The crystal's relaxation moved far from the starting structure.", "The crystal's relaxation began in space group P1 with 10 atoms in the primitive cell, and ended within 0.03 Å of the higher symmetry of space group P-1.", "The magnetic order is undecided, since the lowest states are too close to rank with confidence.", "The gap depends on the order: in r²SCAN+rVV10 and on the same k-points, another state, with a net moment of 2.0 μB per formula unit, has a gap that is 0.10 eV narrower."], "on_the_method": {"known_error": "We have no test on magnets or on bands as narrow as its electrons' and holes', whose masses depend strongly on the functional, and whose real carriers often hop as small polarons."}}, "run_times": {"this_property": ["r²SCAN+rVV10 single point with band energies, 5 runs (20 atoms, 60 k-points, spin-polarised): from 16 min (bands at 1 k-point) to 30 min (bands at 291 k-points) on 16 vCPUs (Intel Xeon), summing to 1.9 h.", "BoltzTraP2, band interpolation and Boltzmann transport (20 atoms, 18 bands, 293 irreducible k-points): 4 s on 4 vCPUs (AMD EPYC).", "Together these used 30 vCPU-hours."]}}